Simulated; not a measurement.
{"formula": "In2S3", "space_group": "Cmc2_1", "property": "second-order optical susceptibility", "method": {"name": "r²SCAN perturbation theory to third order, for the electrons at low frequency with the ions held, on the structure from r²SCAN+rVV10", "program": "The DFT code, with our own scripts for the figures over directions", "known_error": "In our tests on 17 crystals with gaps over 1.5 eV in r²SCAN, a main entry was typically 15% from the one measured with infrared light and at worst 3 times it, in NaNO₂, and small entries were far rougher."}, "notes": ["The response has local fields but no excitons, and keeps r²SCAN's own gap, which is about 1.8 eV on its k-mesh, though a mesh can miss the band edges.", "d is half of χ⁽²⁾, in Voigt's notation with x, y and z along a, b and c. Symmetry, and Kleinman's at low frequency, gives the entries that aren't listed, and all change sign in the inverted crystal.", "A powder's d is Kurtz and Perry's root mean square over orientations, which ignores phase matching. The largest d is a size, without its sign.", "The remaining notes are on the crystal's structure and ground state.", "The gap in r²SCAN+rVV10 is typically 20 to 30% too narrow, by our tests."], "values": {"powder_d_pm_per_V": 5.0, "largest_d_with_pump_and_harmonic_polarised_alike_pm_per_V": 7.84, "light_polarised_for_that_d": "along c", "d_pm_per_V": {"d33": 7.84, "d32": -7.02, "d31": -0.56}, "refractive_indices_for_light_polarised": {"along a": 2.55, "along b": 2.318, "along c": 2.615}, "miller_ratio_pm_per_V": 0.035}, "measured": ["Measured on In2S3 (γ, P-3m1): refractive index 2.84 (300 K, Sb-doped).", "Measured on In2S3 (γ, P-3m1): refractive index 3.06 (300 K, As-doped)."], "structure": {"cell": {"a": 3.947, "b": 18.92, "c": 6.377}, "sites": [["In", "4a", 0, 0.1125, 0], ["In", "4a", 0, 0.3326, 0.0503], ["S", "4a", 0, 0.1019, 0.3769], ["S", "4a", 0, 0.2262, 0.7887], ["S", "4a", 0, 0.4382, 0.3229]], "relaxed_in": "r²SCAN+rVV10", "starting_structure": "a calculated one from the Alexandria database"}, "ground_state": {"method": "r²SCAN+rVV10", "program": "dft", "energy_above_hull_meV_per_atom": 20, "magnetic_order": "none"}, "notes_on_the_results": {"notes": ["Miller's ratio is the powder's d over the cube of the mean linear susceptibility. The run bounds its own numerical error at 0.03 pm/V in an entry of d.", "The remaining notes are on the crystal's structure and ground state.", "The crystal lies 20 meV per atom above another structure of this formula, a measured one (COD 4000813) in space group I4_1/amd."]}, "run_times": {"this_property": ["r²SCAN DFPT Raman tensors and χ⁽²⁾ with their ground state (10 atoms, 36 k-points, 288-point k-mesh for the density and further k-points of its own for the field's response): 2.9 min on 16 vCPUs (AMD EPYC)."]}}